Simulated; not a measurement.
{"formula": "Ag2AlSbSe4", "space_group": "P1", "property": "Bader charges", "method": {"name": "r²SCAN+rVV10, with Bader's analysis of the density", "program": "our DFT code", "known_error": "In our tests on over 100 crystals, our DFT code's and VASP's mean charges of an element differed by 0.01 e in the median, and by about 0.3 e at most, in perchlorates, where our DFT code's match a calculation with all the electrons."}, "notes": ["Sites are numbered by element in the order of the structure's list, and are given only where an element's atoms differ by 0.05 e or more.", "A Bader charge is not an oxidation state: in a salt it's usually smaller, and in an alloy it also counts how the atoms share the space.", "Our own script averages the atoms' charges, and gives any maximum of the density on a bond between two like atoms of a non-metal or metalloid to those atoms.", "The values leave out spin–orbit coupling.", "The remaining notes are on the crystal's structure and ground state.", "r²SCAN+rVV10 puts Cu's and Ag's filled d levels too high, so such a compound's gap is typically 0.6 to 1.1 eV too narrow, and can close."], "caution": "The crystal's structure or ground state is in some doubt; see the notes after the results.", "structure": {"cell": {"a": 5.296, "b": 6.348, "c": 6.963, "alpha": 73.33, "beta": 66.5, "gamma": 91.36}, "sites": [["Ag", "1a", 0, 0, 0], ["Ag", "1a", 0.169, 0.7369, 0.5325], ["Al", "1a", 0.4588, 0.4712, 0.0587], ["Sb", "1a", 0.6204, 0.2241, 0.5496], ["Se", "1a", 0.1102, 0.1372, 0.2955], ["Se", "1a", 0.3749, 0.7735, 0.8175], ["Se", "1a", 0.631, 0.6264, 0.2638], ["Se", "1a", 0.8324, 0.3437, 0.7946]], "relaxed_in": "r²SCAN+rVV10", "starting_structure": "a calculated one from the Alexandria database"}, "values": {"mean_charges_e": {"Ag": 0.34, "Al": 2.19, "Sb": 1.0, "Se": -0.97}, "charges_of_unlike_sites_e": {"Se1": -0.94, "Se2": -1.05, "Se3": -1.0, "Se4": -0.9}, "mean_basin_volumes_Å3": {"Ag": 22.5, "Al": 6.6, "Sb": 25.1, "Se": 31.6}}, "ground_state": {"method": "r²SCAN+rVV10", "program": "our DFT code", "energy_above_hull_meV_per_atom": 86, "magnetic_order": "none"}, "notes_on_the_results": {"notes": ["The remaining notes are on the crystal's structure and ground state.", "The crystal's relaxation moved far from the starting structure."]}, "run_times": {"this_property": ["Our DFT code, r²SCAN+rVV10 single point with Bader charges (8 atoms, 180 k-points): 17 s on 16 vCPUs (AMD EPYC)."]}}